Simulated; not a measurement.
{"formula": "KCuPO4", "space_group": "Cmce", "property": "a calculation that gave no result", "of": {"calculation": "magnetocrystalline anisotropy", "settings": {"functional": "r2SCAN", "self-consistent": false}}, "method": {"name": "magnetocrystalline anisotropy, for the crystal as relaxed in r²SCAN+U (U = 3 eV on Cu)", "program": "dft"}, "notes": ["The remaining notes are on the crystal's structure and ground state.", "In our tests on ten oxides and oxychlorides of divalent Cu, the gap in r²SCAN with a U missed measured ones by 0.4 eV on average, and was from 1.0 too narrow to 0.4 too wide.", "r²SCAN+U can choose the wrong magnetic order, or give one to a crystal that really has none."], "structure": {"cell": {"a": 7.037, "b": 6.509, "c": 17.829}, "sites": [["K", "8f", 0, 0.0159, 0.1715], ["Cu", "8c", 0.25, 0.25, 0], ["P", "8f", 0, 0.0182, 0.3941], ["O", "8f", 0, 0.0994, 0.3156], ["O", "8f", 0, 0.1988, 0.4545], ["O", "16g", 0.1815, 0.11, 0.5905]], "relaxed_in": "r²SCAN+U (U = 3 eV on Cu)", "starting_structure": "a calculated one from the Materials Cloud three-dimensional crystals database, as copied in the data set Massive Atomic Diversity"}, "ground_state": {"method": "r²SCAN+U", "program": "dft", "energy_above_hull_meV_per_atom": 0, "magnetic_order": "antiferromagnetic"}, "notes_on_the_results": {"notes": ["The anisotropy is not settled, since the spins' response to spin–orbit coupling could not be solved in second variation. Self-consistent runs, which don't need that response, weren't made."]}, "run_times": {"this_calculation": ["r²SCAN single point with force-theorem magnetic anisotropy, stopped by an error (28 atoms, 32 k-points, spin-polarised): 62 s on 16 vCPUs (AMD EPYC).", "r²SCAN single point (28 atoms, 32 k-points, spin-polarised): 37 s on 16 vCPUs (AMD EPYC).", "pymatgen, Ewald sums of magnetic dipoles: 1 s on 4 vCPUs (AMD EPYC).", "Together these used 26 vCPU-minutes."]}}